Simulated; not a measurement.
{"formula": "La4Bi2Te", "space_group": "I-42d", "property": "Bader charges", "method": {"name": "r²SCAN+rVV10, with Bader's analysis of the density", "program": "our DFT code", "known_error": "In our tests on over 100 crystals, our DFT code's and VASP's mean charges of an element differed by 0.01 e in the median, and by about 0.3 e at most, in perchlorates, where our DFT code's match a calculation with all the electrons."}, "notes": ["A Bader charge is not an oxidation state: in a salt it's usually smaller, and in an alloy it also counts how the atoms share the space.", "Our own script averages the atoms' charges, and gives any maximum of the density on a bond between two like atoms of a non-metal or metalloid to those atoms.", "Electrons between the atoms, as in an electride, count as an atom's unless the density has a maximum there.", "The values leave out spin–orbit coupling."], "structure": {"cell": {"a": 9.729, "c": 9.803}, "sites": [["La", "16e", 0.0729, 0.183, 0.3019], ["Bi", "8d", 0.3796, 0.25, 0.125], ["Te", "4a", 0, 0, 0]], "relaxed_in": "r²SCAN+rVV10", "starting_structure": "a calculated one from the Alexandria database"}, "values": {"mean_charges_e": {"La": 1.24, "Bi": -1.7, "Te": -1.55}, "mean_basin_volumes_Å3": {"La": 26.5, "Bi": 43.0, "Te": 40.1}}, "ground_state": {"method": "r²SCAN+rVV10", "program": "our DFT code", "energy_above_hull_meV_per_atom": 47, "magnetic_order": "none"}, "run_times": {"this_property": ["Our DFT code, r²SCAN+rVV10 single point with Bader charges (14 atoms, 192 k-points): 26 s on 16 vCPUs (AMD EPYC)."]}}